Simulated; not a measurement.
{"formula": "Sr2MgAu2Zn", "space_group": "Ibam", "property": "optical response and colour of a metal", "method": {"name": "r²SCAN", "program": "dft", "known_error": "In our tests on 21 metals, its reflectance near 633 nm missed the measured one by 4 percentage points in the median, but by 19 to 28 in copper, TiN and AuAl₂, and in an earlier test by 38 in VN."}, "notes": ["The spectrum is that of independent particles, without local fields or spin–orbit coupling. The free electrons' damping isn't calculated, but taken as 0.1 eV. The transitions between bands are smeared by 0.1 eV, and their lifetimes, which would smooth peaks and dips, are left out.", "A reflectance is a flat surface's at normal incidence, and the colour is that of its mirror reflection in daylight. They and ε are means over polarisations. The film is free-standing and has that mean ε, and the sunlight is AM1.5G. The sphere is far smaller than the wavelength, and a value for a range is a mean over photon energy. The dip is the lowest clear local minimum from 390 to 750 nm, and its place is only rough.", "r²SCAN puts the filled d bands of Au too high, so any transitions from them begin too low, in a true metal by some tenths of an eV.", "The lowest plasmon is taken as the first energy at which ε₁ rises through zero with an ε₂ under 2, or under 5 if that zero is sharp. The strongest peak of energy loss can lie far higher."], "values": {"unscreened_plasma_energy_of_free_electrons_eV": 4.35, "least_unscreened_plasma_energy_over_polarisations_eV": 2.89, "polarisation_of_plasmon_and_onset": "along c", "lowest_plasmon_eV": 4.04, "interband_onset_eV": null, "width_of_clear_window_above_plasmon_eV": 0.0, "reflectance_percent": {"450 nm": 67, "550 nm": 60, "633 nm": 59, "650 nm": 60}, "permittivity_at_633_nm": {"ε1": -6.3, "ε2": 13}, "dip_in_reflectance": {"wavelength_nm": 610, "reflectance_percent": 58}, "interband_ε2": {"0.5 eV": 70, "0.75 eV": 24, "1 eV": 12, "1.25 eV": 14, "1.5 eV": 19, "2 eV": 13, "3 eV": 4.7, "5 eV": 4.6}, "plasmonic_quality_−ε1/ε2_at_633_nm": 0.47, "colour_CIELAB": {"L*": 82, "a*": 0, "b*": -5, "C*": 5}, "sunlight_absorbed_by_an_opaque_piece_percent": 34, "daylight_through_a_10_nm_film_percent": 31, "width_of_hyperbolic_range_eV": 0.0, "absorption_of_a_small_sphere_in_water_um2_per_um3": {"400 to 700 nm": 28, "700 to 1350 nm": 6.1}, "mean_interband_ε2_from_800_to_2500_nm": 23}, "structure": {"cell": {"a": 6.265, "b": 15.256, "c": 6.416}, "sites": [["Sr", "8j", 0.245, 0.3295, 0], ["Mg", "4a", 0, 0, 0.25], ["Au", "8j", 0.2442, 0.6039, 0], ["Zn", "4b", 0.5, 0, 0.25]], "relaxed_in": "r²SCAN", "starting_structure": "a calculated one from the Alexandria database"}, "ground_state": {"method": "r²SCAN", "program": "dft", "energy_above_hull_meV_per_atom": 30, "magnetic_order": "none"}, "notes_on_the_results": {"notes": ["The free electrons' plasma energy is 4.35 eV (4.7 along a, 2.9 along b and 5.2 along c). The plasmon is given for light polarised along c, where the crystal conducts best. With the transitions between bands, the lowest plasmon lies at 4.04 eV, where that polarisation's ε₁ rises through zero and ε₂, with the free electrons' part, is 1.9. By axis, the lowest plasmons are: none under 8 eV (a zero at 4.16 eV is too damped) along a, none under 8 eV (a zero at 0.89 eV is too damped) along b and 4.04 eV along c.", "Up to 8 eV, the mean ε₂ of the transitions between bands has local peaks of 21 at 1.6 eV and 4.7 at 5.0 eV. For light polarised along c, the ε₂ of the transitions between bands is already over 1 at 0.3 eV, the lowest energy that is looked at, so no onset is given. It is over 1 at the plasmon, so no clear window, in which it would stay under 1, opens there.", "At 633 nm, depending on the polarisation, it reflects 57% along a, 57% along b and 63% along c, a contrast of 6 points.", "Between 0.5 and 5 eV, a small sphere of it in water absorbs with its most prominent peak at 3.59 eV, where its cross-section for each volume is 123 μm² per μm³ and ε is −2.9 + 2.4i for the polarisation that absorbs most. The sphere's plasmon needs ε₁ near −3.5 and a small ε₂.", "From 4.04 eV to 5.37 eV, ε₁ is negative for one polarisation and positive for another, and that is the widest of several such stretches. But to count as hyperbolic it has to be larger in size than ε₂ in both, and no such range is 0.05 eV wide. Within that stretch it comes nearest at 4.48 eV, where ε is 0.91 + 2.7i along a, −1.5 + 4.0i along b and 1.2 + 3.0i along c."]}, "run_times": {"this_property": ["r²SCAN single point with independent-particle optics (12 atoms, 200 k-points, 100-point k-mesh for the optics, 187 bands, k·p interpolation between the k-points): 2.0 min on 4 vCPUs (AMD EPYC)."]}}